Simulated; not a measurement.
{"formula": "Ba4SbAsBr2", "space_group": "P2/m", "property": "effective masses", "method": {"name": "r²SCAN+rVV10 without spin–orbit coupling or phonons, as the bare bands' conductivity masses, averaged over each edge's carriers at 300 K", "program": "The DFT code and BoltzTraP2 26.3.1", "known_error": "In our tests against HSE06 with spin–orbit coupling, r²SCAN's mean masses were 8% off for the electrons of 12 semiconductors and 13% off for the holes of nine, which were mostly too light."}, "notes": ["A carrier's mass is the harmonic mean over directions.", "The distance to the next band is the least at one k-point, among the states within 0.1 eV of the edge.", "Spin–orbit coupling on its heavy atoms can change the masses markedly.", "Values are capped at 50 mₑ. A heavier mass is only rough, and the interpolation's noise can make it far too light.", "The remaining notes are on the crystal's structure and ground state.", "Without spin–orbit coupling, a narrow gap in r²SCAN+rVV10 of a compound of Sb, Te, Hg or Tl can be too wide as well as too narrow."], "structure": {"cell": {"a": 8.23, "b": 4.877, "c": 8.463, "beta": 110.06}, "sites": [["Ba", "2m", 0.2254, 0, 0.7335], ["Ba", "2n", 0.2296, 0.5, 0.253], ["Sb", "1a", 0, 0, 0], ["As", "1f", 0, 0.5, 0.5], ["Br", "1e", 0.5, 0.5, 0], ["Br", "1g", 0.5, 0, 0.5]], "relaxed_in": "r²SCAN+rVV10", "starting_structure": "a calculated one from the Alexandria database"}, "values": {"electron_mass_mₑ": 0.45, "electron_masses_by_direction_mₑ": {"at 18° from the normal to the bc plane": 0.43, "along b": 0.44, "at 18° from c": 0.48}, "electron_density_of_states_mass_mₑ": 0.93, "effective_density_of_conduction_states_at_300_K_per_cm3": 2.3e+19, "conduction_bottom_at": "Γ", "distance_to_the_next_conduction_band_eV": 0.0, "hole_mass_mₑ": 1.3, "hole_masses_by_direction_mₑ": {"along b": 0.54, "along [101]": 2.9, "along [10−1]": "over 50"}, "hole_density_of_states_mass_mₑ": 2.7, "effective_density_of_valence_states_at_300_K_per_cm3": 1.1e+20, "valence_top_at": "Γ", "distance_to_the_next_valence_band_eV": 0.09}, "ground_state": {"method": "r²SCAN+rVV10", "program": "dft", "energy_above_hull_meV_per_atom": 23, "magnetic_order": "none"}, "notes_on_the_results": {"notes": ["Holes, whose edge lies at Γ: 0.54 mₑ along b, 2.85 along [101] and 81 along [10−1], with a harmonic mean of 1.35. Their density-of-states mass, with all bands and valleys, is 2.69 mₑ. At the edge's own wavevector, the next band lies 0.18 eV lower. Among the states within 0.1 eV of the edge, that vertical distance falls to about 0.09 eV."]}, "run_times": {"this_property": ["r²SCAN+rVV10 single point with band energies, 6 runs (8 atoms, 32 k-points): from 5 s (bands at 52 k-points) to 22 s (bands at 320 k-points) on 16 vCPUs (Intel Xeon), summing to 80 s.", "BoltzTraP2, band interpolation and Boltzmann transport (8 atoms, 6 bands, 823 irreducible k-points): 22 s on 4 vCPUs (AMD EPYC).", "Together these used 23 vCPU-minutes."]}}